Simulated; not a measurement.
{"formula": "AuOsBr6", "space_group": "C2/m", "property": "refractive index and optical absorption", "method": {"name": "r²SCAN+rVV10 by independent particles, moved to HSE06's gap, without excitons, local fields, phonons or spin–orbit coupling", "program": "dft", "known_error": "We have no test on magnets, and in our tests on 54 other crystals with direct gaps over 1.2 eV, it missed the refractive index measured below the gap by 3% on average."}, "notes": ["Spin–orbit coupling, which is left out, may change the gap and this spectrum.", "The onsets share the error of HSE06's gap. In our one test on a magnet of a 4d or 5d metal HSE06's gap was about 2 eV wider than the measured one, and in 44 magnetic insulators of 3d metals it missed by 0.7 eV on average.", "The remaining notes are on the crystal's structure and ground state.", "Without a U, the gap in r²SCAN+rVV10 of a compound with moments on an open d shell can be several times too narrow.", "The magnetic orders were compared without spin–orbit coupling, which is strong on Os, and can change which is lowest.", "r²SCAN+rVV10 can choose the wrong magnetic order, or give one to a crystal that really has none."], "caution": "Some of these results are doubtful; see the notes after them.", "structure": {"cell": {"a": 6.825, "b": 10.77, "c": 6.763, "beta": 113.48}, "sites": [["Au", "2a", 0, 0, 0], ["Os", "2d", 0, 0.5, 0.5], ["Br", "4i", 0.2855, 0, 0.7127], ["Br", "8j", 0.2419, 0.3394, 0.7458]], "relaxed_in": "r²SCAN+rVV10", "starting_structure": "a calculated one from the Alexandria database"}, "values": {"refractive_index_at_long_wavelengths": 2.82, "electronic_permittivity": 7.92, "refractive_index_at_589_nm": 2.71, "refractive_index_at_589_nm_by_polarisation": {"at 26° from b": 2.07, "at 59° from c": 2.44, "at 30° from a": 3.44}, "birefringence_at_long_wavelengths": 0.764, "birefringence_at_589_nm": 1.374, "abbe_number": null, "onset_of_direct_absorption_at_1_per_μm_eV": 1.32, "onset_above_band_gap_eV": 0.04, "onset_of_direct_absorption_at_10_per_μm_eV": 1.36, "direct_absorption_at_589_nm_per_μm": 16, "efficiency_of_an_ideal_solar_cell_0.5_μm_thick_by_direct_absorption_percent": 31.9}, "ground_state": {"method": "r²SCAN+rVV10", "program": "dft", "energy_above_hull_meV_per_atom": 18, "magnetic_order": "antiferromagnetic"}, "notes_on_the_results": {"notes": ["Every transition is moved up by 0.80 eV, which makes the least direct gap 1.31 eV, as in HSE06. The band gap in HSE06 is 1.27 eV, and without phonons nothing is absorbed between the two.", "The transition across r²SCAN+rVV10's least direct gap is weak: its Kane energy 2|p|²/m is 0.04 eV, as a mean over polarisations. No transition at that point up to 3.0 eV higher has a mean Kane energy of 1 eV. But absorption is strong just above that gap, so the transition across the least direct gap doesn't describe the edge.", "Some polarisation reaches 1 per μm at 1.31 eV, and at 1.42 eV all of them do, a spread of 0.10 eV. The first polarisation lies at 46° from c and the last at 34° from a, 83° apart.", "Up to 8 eV, the mean ε₂, smoothed by 0.1 eV, has peaks of 12 at 1.5 eV, 3.7 at 2.9 eV, 5.5 at 5.3 eV and 4.2 at 7.5 eV.", "Light of 589 nm lies above the direct gap, so the index there is the real part of a complex one, which we haven't tested and which can change fast with the wavelength. The mean index rises by 0.0905 from 656 to 486 nm, for an Abbe number of 19.0, which doesn't count, since the crystal absorbs at or near those wavelengths.", "Sunlight (AM1.5G) offers 36.6 mA/cm² above the band gap of 1.27 eV, of which a film 500 nm thick on a mirror, with no reflection at its front, absorbs 35.4. With only the radiative loss of a perfect absorber with that gap, a film's efficiency would be 31.9%. That is as uncertain as the absorption near the edge.", "The shift exceeds the gap that it corrects, so the strength of the absorption near the edge is uncertain. Where that absorption is strong, the index is uncertain too, even at long wavelengths. In a magnet one shift for all transitions is crude, and those within an ion's own shell, which colour many such crystals, are missing. Its magnetic order, with its orbitals, has less symmetry than the given structure, and so adds to any difference between polarisations. Domains, or warmth, would average that part out. Local fields would lower the index and the absorption most for light polarised perpendicular to its chains. If p, d or f levels of Au and Os form a band edge, spin–orbit coupling mixes them, which can brighten a weak or forbidden transition, though not one that parity forbids, and can shrink the spread between polarisations.", "The remaining notes are on the crystal's structure and ground state.", "In its magnetic order, a distortion shifts atoms by up to 0.02 Å, which is averaged out in the structure that is given.", "The ground state's band edges weren't searched for again with spin–orbit coupling, so its gap with that may be too wide."]}, "run_times": {"this_property": ["HSE06 single point with band energies (32 atoms, 8 k-points, bands at 8 k-points, spin-polarised): 3.2 min on 32 vCPUs (Intel Xeon).", "r²SCAN+rVV10 single point with independent-particle optics (32 atoms, 72 k-points, 335 bands, k·p interpolation between the k-points, spin-polarised): 6.5 min on 16 vCPUs (Intel Xeon).", "r²SCAN+rVV10 single point with independent-particle optics (32 atoms, 72 k-points, 1 k-point for the optics, 70 empty bands, spin-polarised): 86 s on 16 vCPUs (AMD EPYC).", "Together these used 3.8 vCPU-hours."]}}